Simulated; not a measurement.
{"formula": "In2HfS3", "space_group": "P2_1/m", "property": "band gap", "method": {"name": "HSE06, without phonons or spin–orbit coupling, but for the values that name the coupling", "program": "dft"}, "notes": ["HSE06's band edges were sought on its k-mesh, at points where the ground state's bands lie at or near their edges, and where its own levels pointed to a narrower gap. So a place that symmetry doesn't fix is usually taken from those bands, and is only rough.", "The change that spin–orbit coupling makes to the gap is from HSE06 made self-consistent with it.", "Coordinates of k are in the reciprocal axes of the conventional cell."], "caution": "The crystal's structure or ground state is in some doubt; see the notes after the results.", "structure": {"cell": {"a": 8.917, "b": 3.674, "c": 9.018, "beta": 100.08}, "sites": [["In", "2e", 0.0002, 0.25, 0.1793], ["In", "2e", 0.7543, 0.25, 0.5494], ["Hf", "2e", 0.4094, 0.25, 0.8263], ["S", "2e", 0.1527, 0.25, 0.6647], ["S", "2e", 0.499, 0.25, 0.3277], ["S", "2e", 0.6729, 0.25, 0.0044]], "relaxed_in": "r²SCAN+rVV10", "starting_structure": "a calculated one, made by putting other elements into a structure from the Materials Project or the Crystallography Open Database and relaxing it with the learned potential PET-OMat"}, "values": {"band_gap_eV": 0.13, "gap_type": "indirect", "valence_top_at": "zone-boundary point k = (0, 0, 0.5)", "conduction_bottom_at": "near k = (0.5, 0.46, −0.5)", "least_direct_gap_eV": 0.69, "least_direct_gap_at": "near k = (0.2, 0, −0.53)", "band_gap_with_spin_orbit_eV": 0.11, "least_direct_gap_with_spin_orbit_eV": 0.69}, "ground_state": {"method": "r²SCAN+rVV10", "program": "dft", "energy_above_hull_meV_per_atom": 32, "band_gap_eV": 0.0, "band_gap_with_spin_orbit_eV": 0.0, "magnetic_order": "none"}, "notes_on_the_results": {"notes": ["The remaining notes are on the crystal's structure and ground state.", "The crystal's relaxation moved far from the starting structure.", "The ground state's bands, in r²SCAN+rVV10, touch or overlap only slightly, and that functional can close a real gap."], "on_the_method": {"known_error": "In our tests on 27 semiconductors to which it gave under 1 eV, HSE06 missed the measured gap by 0.2 eV on average."}}, "run_times": {"this_property": ["HSE06 single point with band energies, 9 runs (12 atoms): from 25 s (18 k-points, bands at 11 k-points) to 46 s (48 k-points, bands at 11 k-points) on 16 vCPUs (AMD EPYC), summing to 5.3 min.", "HSE06+SOC single point with band energies, 3 runs (12 atoms, 36 k-points): from 2.9 min (bands at 2 k-points) to 5.2 min (bands at 10 k-points) on 32 vCPUs (AMD EPYC), summing to 13 min.", "Together these used 8.1 vCPU-hours."]}}